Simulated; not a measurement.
{"formula": "NiSe2", "space_group": "Pnnm", "property": "infrared spectrum", "method": {"name": "r²SCAN, from the harmonic vibrations at Γ and the Born charges, with those charges from Berry phases, and with the electronic permittivity in PBEsol+U (U = 6.2 eV on Ni)", "program": "dft", "known_error": "In our tests of r²SCAN on 200 measured infrared and Raman lines of 41 crystals, half of the frequencies were within 1.6% and nine in ten within 7%, soft ones worst, but no intensity was compared with a measurement; none of those tests was on a magnet."}, "notes": ["By symmetry, the optical modes are 2Ag + 2B1g + B2g + B3g, seen in Raman spectra alone; B1u + 3B2u + 3B3u, seen in infrared spectra alone; and 2Au, seen in neither.", "The magnetic order has less symmetry than the atoms, and the modes are averaged over its domains, so any splitting that it causes is left out.", "The lines are at their harmonic, transverse frequencies. Stability away from Γ wasn't calculated. Intensities are areas, averaged over directions and for a mole of the formula as it's written. A relative one has the largest as 100, and is null where symmetry forbids the line. Brackets give the direction of the field that is absorbed. Only the main shares of the kinetic energy are given. A line with no motion named may still stretch bonds.", "The remaining notes are on the crystal's structure and ground state.", "r²SCAN's large moments can open a gap in a chalcogenide or pnictide of Fe, Co or Ni that is really a metal, as FeSe is, though a real gap may also be over twice as wide.", "r²SCAN can choose the wrong magnetic order, or give one to a crystal that really has none."], "caution": "Some of these results are doubtful; see the notes after them.", "structure": {"cell": {"a": 4.946, "b": 6.053, "c": 3.74}, "sites": [["Ni", "2a", 0, 0, 0], ["Se", "4g", 0.1948, 0.3817, 0]], "relaxed_in": "r²SCAN", "starting_structure": "a calculated one from the Materials Project"}, "values": {"infrared_active_lines": 7, "strongest_line_cm-1": 200, "its_intensity_km_per_mol": 29.0, "total_intensity_km_per_mol": 76.0, "highest_polar_longitudinal_frequency_cm-1": 207, "lines": [{"frequency_cm-1": 88, "symmetry": "Au", "relative_intensity": null, "raman_active": false, "kinetic_energy": "Se 62%, Ni 38%"}, {"frequency_cm-1": 121, "symmetry": "B3g", "relative_intensity": null, "raman_active": true, "kinetic_energy": "Se 100%"}, {"frequency_cm-1": 124, "symmetry": "B2u (∥ b)", "relative_intensity": 10, "raman_active": false, "kinetic_energy": "Se 75%, Ni 25%"}, {"frequency_cm-1": 142, "symmetry": "B2g", "relative_intensity": null, "raman_active": true, "kinetic_energy": "Se 100%"}, {"frequency_cm-1": 157, "symmetry": "B3u (∥ a)", "relative_intensity": 2, "raman_active": false, "kinetic_energy": "Ni 58%, Se 42%"}, {"frequency_cm-1": 169, "symmetry": "Ag", "relative_intensity": null, "raman_active": true, "kinetic_energy": "Se 100%"}, {"frequency_cm-1": 178, "symmetry": "B3u (∥ a)", "relative_intensity": 0, "raman_active": false, "kinetic_energy": "Ni 53%, Se 47%", "motion": "stretches Ni–Se"}, {"frequency_cm-1": 179, "symmetry": "B2u (∥ b)", "relative_intensity": 21, "raman_active": false, "kinetic_energy": "Ni 76%, Se 24%", "motion": "stretches Ni–Se"}, {"frequency_cm-1": 186, "symmetry": "Au", "relative_intensity": null, "raman_active": false, "kinetic_energy": "Ni 62%, Se 38%", "motion": "stretches Ni–Se"}, {"frequency_cm-1": 190, "symmetry": "B1g", "relative_intensity": null, "raman_active": true, "kinetic_energy": "Se 100%"}, {"frequency_cm-1": 194, "symmetry": "B3u (∥ a)", "relative_intensity": 84, "raman_active": false, "kinetic_energy": "Ni 61%, Se 39%", "motion": "stretches Ni–Se"}, {"frequency_cm-1": 200, "symmetry": "B1u (∥ c)", "relative_intensity": 100, "raman_active": false, "kinetic_energy": "Ni 73%, Se 27%", "motion": "stretches Ni–Se"}, {"frequency_cm-1": 205, "symmetry": "B2u (∥ b)", "relative_intensity": 44, "raman_active": false, "kinetic_energy": "Ni 72%, Se 28%", "motion": "stretches Ni–Se"}, {"frequency_cm-1": 235, "symmetry": "Ag", "relative_intensity": null, "raman_active": true, "kinetic_energy": "Se 100%", "motion": "stretches Se–Se"}, {"frequency_cm-1": 263, "symmetry": "B1g", "relative_intensity": null, "raman_active": true, "kinetic_energy": "Se 100%", "motion": "stretches Se–Se"}]}, "ground_state": {"method": "r²SCAN", "program": "dft", "energy_above_hull_meV_per_atom": 0, "magnetic_order": "antiferromagnetic"}, "notes_on_the_results": {"notes": ["HSE06 gave no electronic permittivity. The response to a field didn't converge with the k-points of our usual mesh, and no finer one was run. So PBEsol stood in for HSE06, with a U of 6.2 eV on Ni. In our tests PBEsol+U's value was 8 to 34% above HSE06's in seven magnets, and 81% in one with a narrow gap, so it doesn't compare well with another crystal's in HSE06.", "The second strongest line, at 194 cm⁻¹, is 84% as strong as the strongest, so a small error could make them change places.", "The Born charges, as means over directions and each element's atoms, are 0.90 for Ni and −0.45 for Se.", "The remaining notes are on the crystal's structure and ground state.", "A non-collinear magnetic order, of which none was calculated, is likely to be lower.", "In its magnetic order, a distortion strains the crystal by up to 0.4% and shifts atoms by up to 0.03 Å, which is averaged out in the structure that is given."]}, "run_times": {"this_property": ["r²SCAN finite-difference Γ-point phonons with their ground state (24 atoms, 96 k-points, spin-polarised): 76 min on 16 vCPUs (AMD EPYC).", "r²SCAN single point with Berry-phase polarisation, 19 runs (24 atoms, 144 k-points, spin-polarised): 6.5 to 17 min each on 16 vCPUs (AMD EPYC), summing to 4.6 h.", "HSE06 single point (24 atoms, 18 k-points, spin-polarised): 78 s on 16 vCPUs (AMD EPYC).", "HSE06 DFPT permittivity and Born charges with their ground state (24 atoms, 18 k-points, spin-polarised): 2.1 h on 32 vCPUs (AMD EPYC).", "PBEsol+U single point (24 atoms, 24 k-points, spin-polarised): 21 s on 4 vCPUs (AMD EPYC).", "PBEsol+U single point (24 atoms, 96 k-points, spin-polarised): 24 s on 16 vCPUs (AMD EPYC).", "PBEsol+U single point with band energies, 5 runs (24 atoms, 96 k-points, spin-polarised): from 26 s (bands at 15 k-points) to 59 s (bands at 111 k-points) on 16 vCPUs (AMD EPYC), summing to 3.1 min.", "PBEsol+U DFPT permittivity and Born charges with their ground state (24 atoms, 96 k-points, spin-polarised): 1.7 h on 32 vCPUs (AMD EPYC).", "Together these used 217 vCPU-hours."]}}